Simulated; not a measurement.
{"formula": "ZrWMoO8", "space_group": "P3m1", "property": "band gap under pressure", "method": {"name": "r²SCAN+rVV10, from cells of slightly less and more volume with the shape and atoms relaxed, at 0 K", "program": "dft", "known_error": "In our tests of r²SCAN on nine mostly stiff crystals without moments, the gap's dE/d ln V was on average 1.0 eV from the measured one and its dE/dP 7 meV per GPa, though a soft crystal's error per GPa can be many times that."}, "notes": ["Its molecules, chains or layers are only weakly bound to one another, so the modulus, and any slope per GPa, is rough.", "The slopes leave out spin–orbit coupling, which can change them.", "The remaining notes are on the crystal's structure and ground state.", "In a wide-gap oxide of Ti, V, Nb, Ta, Mo or W, the gap in r²SCAN+rVV10 is typically 0 to 15% below the measured edge of absorption, by our tests."], "caution": "Some of these results are doubtful; see the notes after them.", "values": {"gap_slope_with_pressure_meV_per_GPa": -35.6, "gap_slope_with_log_volume_eV": 0.13, "least_direct_gap_slope_with_log_volume_eV": 0.13, "hydrostatic_bulk_modulus_GPa": 3.6}, "structure": {"cell": {"a": 5.938, "c": 5.476}, "sites": [["Zr", "1a", 0, 0, 0], ["W", "1b", "1/3", "2/3", 0.3131], ["Mo", "1c", "2/3", "1/3", 0.689], ["O", "1b", "1/3", "2/3", 0.6272], ["O", "1c", "2/3", "1/3", 0.3783], ["O", "3d", 0.1671, 0.8329, 0.2132], ["O", "3d", 0.832, 0.168, 0.7893]], "relaxed_in": "r²SCAN+rVV10", "starting_structure": "a calculated one from the Materials Project"}, "ground_state": {"method": "r²SCAN+rVV10", "program": "dft", "energy_above_hull_meV_per_atom": 58, "band_gap_eV": 3.74, "band_gap_with_spin_orbit_eV": 3.69, "magnetic_order": "none"}, "notes_on_the_results": {"notes": ["With 0.5% less and more volume (steps of 0.005 in ln V), and the shape and atoms relaxed, the pressure changes by +0.018 and −0.018 GPa, which is a bulk modulus of 3.6 GPa. Each 1% of volume changes a by −0.14% and c by 1.28%.", "The r²SCAN+rVV10 gap changes by −0.6 meV when squeezed and by +0.7 meV when stretched, so dE/d ln V is 0.13 eV and dE/dP is −35.6 meV per GPa.", "The least direct gap changes by −0.6 meV when squeezed and by +0.8 meV when stretched, so its dE/d ln V is 0.13 eV and its dE/dP is −36.4 meV per GPa.", "The usual steps of 2%, with a looser tolerance on the forces, were set aside, since their pressures changed unevenly. That may be the crystal's own response, in which case these results hold only for small changes of volume, or it may be numerical, as where a run ends in a higher electronic state.", "Its elastic constants didn't settle whether the structure is mechanically stable, and these results are for it with its symmetry kept.", "A slope of under 1 eV in the volume is within the method's error, so even its sign is unsure.", "The three cells that give the values were all relaxed in the DFT code. The run times, inputs and messages also cover those of the larger steps.", "The remaining notes are on the crystal's structure and ground state.", "The crystal's relaxation moved far from the starting structure.", "Another structure of this formula, one from the Materials Project in space group R3, lies 19 meV per atom below the crystal."]}, "run_times": {"this_property": ["r²SCAN+rVV10 relaxation in a fixed cell, 5 runs (11 atoms, 336 k-points): from 8 s (1 step) to 17 s (6 steps) on 16 vCPUs (AMD EPYC), summing to 67 s.", "r²SCAN+rVV10 single point with band energies, 3 runs (11 atoms, bands at 52 k-points): from 13 s to 15 s (both of those: 80 k-points) on 4 vCPUs (AMD EPYC), summing to 42 s.", "r²SCAN+rVV10 relaxation in a fixed cell, 3 runs (11 atoms, 336 k-points): from 13 s (1 step) to 44 s (4 steps) on 4 vCPUs (Intel Xeon), summing to 88 s.", "r²SCAN+rVV10 single point with band energies, 2 runs (11 atoms, bands at 52 k-points): 15 s (80 k-points) and 19 s (4×4×4 k-mesh) on 4 vCPUs (Intel Xeon).", "Together these used 29 vCPU-minutes."]}}